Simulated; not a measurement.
{"formula": "BaAlPbH", "space_group": "P3m1", "property": "electric field gradients and quadrupole couplings", "method": {"name": "r²SCAN+rVV10", "program": "dft", "known_error": "In our tests on 74 crystals, 83 quadrupole couplings of various elements lay typically 10% from the measured ones, and within 25% four times in five, though small ones can be far off."}, "notes": ["The gradients are for atoms at rest. Vzz is the tensor's principal value of largest size. A coupling is the size of eQVzz/h, for the isotope's tabulated quadrupole moment Q (Stone, IAEA, INDC(NDS)-0833, 2021).", "Spin–orbit coupling is left out, which can move the gradients at and beside Pb. In our tests it moved some heavy elements' by next to nothing, and Bi's in Bi₂Se₃ by over half.", "We haven't compared a gradient at Pb with measurement, so the known error doesn't cover it.", "Our tests had no ²H.", "The remaining notes are on the crystal's structure and ground state.", "The ground state's two gaps alone don't show whether spin–orbit coupling has inverted the bands.", "Without spin–orbit coupling, the gap in r²SCAN+rVV10 of a compound of Pb, Bi or Po can be far wider than the real one, as it is in PbTe and Bi₂Te₃.", "With spin–orbit coupling a gap in r²SCAN+rVV10 is usually too narrow, unless the bands are inverted, so it needn't be nearer the real one than the gap without."], "values": {"sites": {"Ba": {"Vzz_1e21_V_per_m2": 3.74, "asymmetry": 0.0, "isotope": "137Ba", "quadrupole_coupling_size_MHz": 21.3, "highest_NQR_line_MHz": 10.7}, "Al": {"Vzz_1e21_V_per_m2": 0.154, "asymmetry": 0.0, "Vzz_axis": "along c (towards a neighbouring H)", "isotope": "27Al", "quadrupole_coupling_size_MHz": 0.546, "highest_NQR_line_MHz": 0.164}, "Pb": {"Vzz_1e21_V_per_m2": -21.8, "asymmetry": 0.0}, "H": {"Vzz_1e21_V_per_m2": 0.55, "asymmetry": 0.0, "isotope": "2H", "quadrupole_coupling_size_MHz": 0.038, "highest_NQR_line_MHz": 0.028}}}, "structure": {"cell": {"a": 4.639, "c": 5.322}, "sites": [["Ba", "1a", 0, 0, 0], ["Al", "1b", "1/3", "2/3", 0.4257], ["Pb", "1c", "2/3", "1/3", 0.5536], ["H", "1b", "1/3", "2/3", 0.1036]], "relaxed_in": "r²SCAN+rVV10", "starting_structure": "a calculated one, made by putting other elements into a structure from the Materials Project or the Crystallography Open Database and relaxing it with the learned potential PET-OMat"}, "ground_state": {"method": "r²SCAN+rVV10", "program": "dft", "energy_above_hull_meV_per_atom": 0, "magnetic_order": "none"}, "notes_on_the_results": {"notes": ["By Löwdin's projections, Al's p orbital along the axis of Vzz holds 0.61 electrons, and the two across it 0.69 each on average. These counts move charge from anions to cations, so they compare only between sites with like neighbours, and to about 0.03 electron. In our tests an imbalance of under 0.2 electron followed the gradient poorly."]}, "run_times": {"this_property": ["r²SCAN+rVV10 single point with electric field gradients (4 atoms, 448 k-points): 5 s on 4 vCPUs (AMD EPYC).", "r²SCAN+rVV10 single point (4 atoms, 448 k-points): 5 s on 4 vCPUs (AMD EPYC).", "Together these used 40 vCPU-seconds."]}}